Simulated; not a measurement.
{"formula": "AgCd2InS4", "space_group": "Cm", "property": "lattice thermal conductivity", "of": {"temperature_K": 600}, "method": {"name": "the phonons' Boltzmann equation with three-phonon, four-phonon and isotope scattering, and wave-like tunnelling between branches, on forces from r²SCAN+rVV10", "program": "The DFT code, phono3py 4.13 and FourPhonon 1.3, with our own scripts for the force constants", "known_error": "In our tests near 300 K, some in PBEsol, crystals that were too anharmonic for this method or had imaginary modes came out at 0.3 to 4 times the measured value."}, "notes": ["The crystal is taken as perfectly ordered, and any mixing of its elements on one kind of site, as in a solid solution, would usually lower the conductivity, and greatly if their masses differ widely.", "An element's sites are numbered in the order in which the structure lists them.", "Wavevectors q are in the reciprocal axes of the conventional cell.", "The remaining notes are on the crystal's structure and ground state.", "r²SCAN+rVV10 puts Cu's and Ag's filled d levels too high, so such a compound's gap is typically 0.6 to 1.1 eV too narrow, and can close."], "caution": "Some of these results are doubtful; see the notes after them.", "values": {"conductivity_W_per_m_K": null}, "structure": {"cell": {"a": 15.053, "b": 4.11, "c": 7.151, "beta": 116.96}, "sites": [["Ag", "2a", 0, 0, 0], ["Cd", "2a", 0.2413, 0, 0.5728], ["Cd", "2a", 0.7507, 0, 0.0965], ["In", "2a", 0.4919, 0, 0.5238], ["S", "2a", 0.1868, 0, 0.1893], ["S", "2a", 0.4279, 0, 0.7795], ["S", "2a", 0.6784, 0, 0.6935], ["S", "2a", 0.9433, 0, 0.2934]], "relaxed_in": "r²SCAN+rVV10", "starting_structure": "a calculated one from the Materials Project"}, "ground_state": {"method": "r²SCAN+rVV10", "program": "dft", "energy_above_hull_meV_per_atom": 27, "magnetic_order": "none"}, "notes_on_the_results": {"notes": ["The conductivity isn't settled, since in displacements as large as thermal motion's at 600 K the cubic forces are 34.4% of the harmonic ones, and we trust force constants of the lattice at rest only up to 30%. The fitted force constants give no imaginary phonon.", "Its phonons' widths are on average 9.4% of their frequencies, where we trust this perturbation theory only up to 8%. Without four-phonon scattering, whose calculated rates are unsure once they are so high, the mean width would be 3.8%. The solution itself came to 0.55 W/(m K), as a mean over directions. That and the figures below may be far off, and count as no values. In our tests, crystals that were too anharmonic mostly came out at 0.4 to 0.9 times their measured conductivities, but CuI at 4 times. The force constants were fitted to the forces in 178 randomly displaced supercells, with Born charges found by perturbation theory with r²SCAN.", "By direction, the solution came to 0.50 W/(m K) along a, 0.68 along b and 0.49 along c.", "The heat capacity is 1.65 MJ/(m³ K). In displacements as large as classical thermal motion's, the cubic forces are 34% of the harmonic ones. The strongest bonds set that figure, which says little of a loosely held atom. Over all the modes, most of which carry little heat, the phonons' widths are on average 9.4% of their frequencies, and would be 3.8% without four-phonon scattering. Four-phonon collisions make 47% of the scattering of those that carry the heat.", "Half of the heat is carried by phonons below 47 cm⁻¹, and nine tenths below 113, in a spectrum that reaches 347 and whose widest gap runs from 142 to 210. Half is carried by free paths of over 2.5 nm, in modes that hold 3.2% of the heat capacity. Half is carried by phonons that are faster than 1.4 km/s, and half by those that live longer than 1.8 ps. These medians follow whichever modes still carry the heat, so more scattering can raise them.", "By frequency, in steps of 20 cm⁻¹ from zero, the shares of the heat are 25, 16, 23, 14, 8, 5 and 4%, with 5% above 140. By branch, counted from the lowest at each wavevector, the first 6 carry 12, 20, 6, 9, 6 and 5%, and the other 18 together 41%.", "These are the 8 modes with the largest shares of the heat on this mesh of 1,350 wavevectors, each with its number of equivalent wavevectors, its frequency, speed and lifetime, and their joint share: branch 2 at q = (1/5, 0, −1/9), ×2, 9 cm⁻¹, 1.6 km/s, 62 ps, 2.3%; branch 1 at q = (0, 1/15, 0), ×2, 8 cm⁻¹, 1.5 km/s, 51 ps, 1.9%; branch 2 at q = (0, 1/15, 0), ×2, 9 cm⁻¹, 1.7 km/s, 36 ps, 1.7%; branch 2 at q = (0, 0, 1/9), ×2, 10 cm⁻¹, 1.8 km/s, 36 ps, 1.7%; branch 2 at q = (1/5, 0, 0), ×2, 8 cm⁻¹, 1.5 km/s, 48 ps, 1.4%; branch 1 at q = (1/5, 1/15, 0), ×4, 10 cm⁻¹, 1.5 km/s, 23 ps, 1.3%; branch 1 at q = (1/5, 0, −1/9), ×2, 9 cm⁻¹, 1.6 km/s, 27 ps, 1.1%; branch 1 at q = (1/5, 1/15, −1/9), ×4, 12 cm⁻¹, 1.6 km/s, 14 ps, 0.9%. The modes nearest Γ also stand for the longer waves that the mesh misses, so their shares, and those of the lowest frequencies, depend on the mesh. The four-phonon rates are sampled at random, so the lifetime and share of a mode that is scattered mostly that way can be far off.", "It would be 104% higher without four-phonon scattering, the same with one isotope of each element, and 1% lower by relaxation times, which treat every collision as resisting the flow. The rise without four-phonon scattering is more than those collisions' share suggests, partly since it rests on modes with little other scattering, which are sampled coarsely. Tunnelling between modes gives 31% of it, or 0.17 W/(m K), which is left out of the shares of the heat above. Our own correction for the longest sound waves, which phono3py's mesh samples poorly, gives 6% of the conductivity. In grains of 100 nm, whose walls scatter every phonon, it is 0.51 W/(m K), or 93% as much. Of the heat in those grains, tunnelling aside, half is carried below 50 cm⁻¹ and nine tenths below 117, and the lowest three branches carry 34%. With the bulk crystal's tunnelling, the conductivity within such a grain is 0.46 W/(m K) along a, 0.64 along b and 0.45 along c. Tunnelling isn't calculated again for the mean values without four-phonon scattering, with one isotope of each element and in grains, but is held at 0.17 W/(m K).", "By the fitted force constants, the lowest optical mode at Γ is 23 cm⁻¹, moving the atoms mostly along b, with 61% of its kinetic energy on Ag, 23% on Cd (13% on Cd2) and 16% on S (10% on S2); and the lowest mode of the waves that double the cell, at the zone-boundary point q = (1, 0, 0), is 20 cm⁻¹, moving the atoms mostly along b, with 80% of its kinetic energy on Ag and 17% on S (16% on S2). Under 40 cm⁻¹ the fit can be off by tens of cm⁻¹, and can hide a weak instability.", "At 600 K its phonons are strongly damped. Heat then also shifts their frequencies, which is left out, and can change the value by a third or more.", "A separate calculation of its harmonic spectrum, by frozen waves, found no imaginary mode at its own wavevectors."]}, "run_times": {"this_property": ["Drawing of randomly displaced supercells: 1 s on 4 vCPUs (Intel Xeon).", "r²SCAN+rVV10 single point, 142 runs: from 6 s (24 atoms, 16 k-points) to 37 s (40 atoms, 24 k-points) on 16 vCPUs, summing to 32 min.", "r²SCAN+rVV10 single point, 40 runs (24 atoms): from 13 s (2×2×2 k-mesh) to 29 s (12 k-points) on 4 vCPUs (AMD EPYC), summing to 14 min.", "r²SCAN DFPT permittivity and Born charges with their ground state (8 atoms, 192 k-points, further k-points of its own for the field's response): 6 s on one H100 GPU.", "phono3py and FourPhonon, phonon Boltzmann transport with three-phonon scattering and randomly sampled four-phonon processes, after a fit of force constants to given forces (8 atoms, 1,350 three-phonon q-points): 5.0 min on 16 vCPUs (AMD EPYC).", "Together these used 11 vCPU-hours and 6 s of an H100."]}}